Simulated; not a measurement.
{"formula": "Zn5Ga2", "space_group": "Ibam", "property": "plasma frequency and Fermi velocity", "method": {"name": "r²SCAN", "program": "The DFT code and BoltzTraP2 26.3.1", "known_error": "In our tests on 28 metals, its plasma frequencies missed the measured ones by 13% in the median and were mostly too high, most of all in the magnets Fe and FeSn, at 1.7 and 2.6 times the measured."}, "notes": ["BoltzTraP2 interpolated the bands from 2758 irreducible k-points. The sums over the Fermi surface are at 300 K, without spin–orbit coupling. The plasma frequency is Drude's, unscreened. All electrons are taken to have one mean free path λ, which isn't calculated. Correlations that make electrons heavier are left out."], "caution": "The crystal's structure or ground state is in some doubt; see the notes after the results.", "values": {"plasma_frequency_eV": 7.63, "rms_fermi_velocity_1e5_m_per_s": 11.6, "resistivity_times_mean_free_path_1e-16_ohm_m2": 10.4, "lowest_plasma_frequency_eV": 7.06, "highest_plasma_frequency_eV": 8.33, "resistivity_times_mean_free_path_along_best_axis_1e-16_ohm_m2": 8.78, "resistivity_times_mean_free_path_along_worst_axis_1e-16_ohm_m2": 11.9}, "structure": {"cell": {"a": 6.443, "b": 13.706, "c": 5.048}, "sites": [["Zn", "4a", 0, 0, 0.25], ["Zn", "8g", 0, 0.2527, 0.25], ["Zn", "8j", 0.2617, 0.3708, 0], ["Ga", "8j", 0.1512, 0.5724, 0]], "relaxed_in": "r²SCAN", "starting_structure": "a guess, made by putting other elements into another crystal's structure, and relaxing or resizing it with learned potentials"}, "ground_state": {"method": "r²SCAN", "program": "dft", "energy_above_hull_meV_per_atom": 80, "magnetic_order": "none"}, "notes_on_the_results": {"notes": ["The plasma frequency is 8.33 eV along a, 7.43 along b and 7.06 along c, with a root mean square of 7.63. On their own k-mesh, these sums have 0.26 states per eV and atom at the Fermi level.", "The resistivity times λ is 8.78 × 10⁻¹⁶ Ω m² along a, 11.1 along b and 11.9 along c, with a harmonic mean of 10.4.", "The remaining notes are on the crystal's structure and ground state.", "Another structure of this formula, one from Alexandria in space group I4/mmm, lies 17 meV per atom below the crystal."]}, "run_times": {"this_property": ["r²SCAN single point with band energies, 10 runs (14 atoms, 240 k-points): from 12 s (bands at 65 k-points) to 86 s (bands at 1,173 k-points) on 16 vCPUs, summing to 6.2 min.", "BoltzTraP2, band interpolation and Boltzmann transport, 5 runs (14 atoms, 7 bands): from 11 s (408 irreducible k-points) to 88 s (2,758 irreducible k-points) on 4 vCPUs (AMD EPYC), summing to 2.4 min.", "Together these used 1.8 vCPU-hours."]}}